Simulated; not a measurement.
{"formula": "Y5RhS4", "space_group": "I4/mmm", "property": "optical response and colour of a metal", "method": {"name": "r²SCAN", "program": "dft", "known_error": "In our tests on 21 metals, its reflectance near 633 nm missed the measured one by 4 percentage points in the median, but by 19 to 28 in copper, TiN and AuAl₂, and in an earlier test by 38 in VN."}, "notes": ["The spectrum is that of independent particles, without local fields or spin–orbit coupling. The free electrons' damping isn't calculated, but taken as 0.1 eV. The transitions between bands are smeared by 0.1 eV, and their lifetimes, which would smooth peaks and dips, are left out.", "A reflectance is a flat surface's at normal incidence, and the colour is that of its mirror reflection in daylight. They and ε are means over polarisations. The film is free-standing and has that mean ε, and the sunlight is AM1.5G. The sphere is far smaller than the wavelength, and a value for a range is a mean over photon energy. The dip is the lowest clear local minimum from 390 to 750 nm, and its place is only rough.", "The lowest plasmon is taken as the first energy at which ε₁ rises through zero with an ε₂ under 2, or under 5 if that zero is sharp. The strongest peak of energy loss can lie far higher. Over 8 eV ε₁ often grazes zero, so the plasmon can be many eV wide, and another zero could have counted. Its energy hasn't been tested against measurement."], "values": {"unscreened_plasma_energy_of_free_electrons_eV": 3.89, "least_unscreened_plasma_energy_over_polarisations_eV": 2.58, "polarisation_of_plasmon_and_onset": "across c", "lowest_plasmon_eV": 13.16, "interband_onset_eV": null, "reflectance_percent": {"450 nm": 40, "550 nm": 29, "633 nm": 43, "650 nm": 45}, "permittivity_at_633_nm": {"ε1": -2.1, "ε2": 5.9}, "dip_in_reflectance": {"wavelength_nm": 530, "reflectance_percent": 28}, "interband_ε2": {"0.5 eV": 61, "0.75 eV": 34, "1 eV": 17, "1.25 eV": 9.7, "1.5 eV": 7.6, "2 eV": 5.6, "3 eV": 4.8, "5 eV": 4.7}, "plasmonic_quality_−ε1/ε2_at_633_nm": 0.36, "colour_CIELAB": {"L*": 65, "a*": 13, "b*": -5, "C*": 14}, "sunlight_absorbed_by_an_opaque_piece_percent": 44, "daylight_through_a_10_nm_film_percent": 59, "width_of_hyperbolic_range_eV": 0.0, "absorption_of_a_small_sphere_in_water_um2_per_um3": {"400 to 700 nm": 33, "700 to 1350 nm": 11}, "mean_interband_ε2_from_800_to_2500_nm": 23}, "structure": {"cell": {"a": 3.926, "c": 28.065}, "sites": [["Y", "2a", 0, 0, 0], ["Y", "4e", 0, 0, 0.2031], ["Y", "4e", 0, 0, 0.4017], ["Rh", "2b", 0, 0, 0.5], ["S", "4e", 0, 0, 0.104], ["S", "4e", 0, 0, 0.302]], "relaxed_in": "r²SCAN", "starting_structure": "a calculated one from the Alexandria database"}, "ground_state": {"method": "r²SCAN", "program": "dft", "energy_above_hull_meV_per_atom": 38, "magnetic_order": "none"}, "notes_on_the_results": {"notes": ["The free electrons' plasma energy is 3.89 eV (4.4 across c and 2.6 along c). The plasmon is given for light polarised across c, where the crystal conducts best. That polarisation's ε₁ first rises through zero at 2.31 eV, but with an ε₂ of 5.5 that is too damped to count as a plasmon. The lowest zero that is sharp, or has little loss, is the plasmon at 13.16 eV.", "Up to 8 eV, the mean ε₂ of the transitions between bands has a local peak of 8.4 at 2.7 eV. For light polarised across c, the ε₂ of the transitions between bands is already over 1 at 0.3 eV, the lowest energy that is looked at, so no onset is given. A clear window, in which it stays under 1 just above the plasmon, is looked for only where the plasmon lies under 5 eV.", "At 633 nm, depending on the polarisation, it reflects 45% across c and 39% along c, a contrast of 6 points.", "Between 0.5 and 5 eV, a small sphere of it in water absorbs with its most prominent peak at 2.83 eV, where its cross-section for each volume is 42 μm² per μm³ and ε is −0.70 + 4.0i for the polarisation that absorbs most. The sphere's plasmon needs ε₁ near −3.5 and a small ε₂.", "From 2.49 eV to 2.80 eV, ε₁ is negative for one polarisation and positive for another, and that is the widest of several such stretches. But to count as hyperbolic it has to be larger in size than ε₂ in both, and no such range is 0.05 eV wide. Within that stretch it comes nearest at 2.71 eV, where ε is −1.4 + 5.2i across c and 4.0 + 14i along c."]}, "run_times": {"this_property": ["r²SCAN single point with independent-particle optics (10 atoms, 256 k-points, 128-point k-mesh for the optics, 142 bands, k·p interpolation between the k-points): 78 s on 4 vCPUs (AMD EPYC)."]}}